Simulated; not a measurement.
{"material": "A free film of β (C2/m) Ga2O3 with (-201) faces, 6 layers of cations thick, in a 2×1 cell, at its crystal's own lattice, with 2 × (O replaced by NH) on each face of the cell", "series": ["A free film of β (C2/m) Ga2O3 with (-201) faces, 6 layers of cations thick, in a 2×1 cell, at its crystal's own lattice, with both faces ended alike. What changes is the ending."], "method": "Plane-wave PAW DFT in VASP 6.6.1, with static nuclei and a 600 eV cutoff, on a neutral periodic film of Ga24O32N4H4 with 14 Å of vacuum and a dipole correction. It was cut from the crystal's r²SCAN+rVV10 structure (indexed on a cell of 12.246, 3.042 and 5.813 Å at 90.0°, 103.8° and 90.0°), with a face of 6.084 × 7.527 Å at 78.3°. Energies are on a 2×2 k-mesh that is shifted off Γ. Levels are on a 3×2 one with Γ, which can miss a band's edge, and so are HSE06's energies, as differences from r²SCAN+rVV10's. One-shot HSE06 is HSE06's energy and levels on r²SCAN+rVV10's orbitals, without self-consistency. There is no vibrational energy, substrate or electrode. The learned potential PET-MAD, with an electrostatic term of ours, relaxed 519 arrangements of a face on 1 cut of the crystal, with the inside held, and then 48 whole films. With its steps, r²SCAN+rVV10 relaxed 3 structures, and this is the lowest that keeps the phase. The others ended +0.04 and +0.12 eV from it. No larger cell was searched, and no other phase unless the film fell into it. Its cations were cut only as they can be in the face's smallest cell. Every atom was free, with no symmetry. The other functionals' values are single points on that structure and on its crystal's. By our own marks, a film keeps its phase if at most a twentieth of its middle layers' bonds break, as few are new, and as vectors they lie within 0.35 Å of the crystal's on average. A bond that moves by over 1.2 Å counts as broken.", "known_errors": ["We have no measured energy for this sort of ending.", "The crystals' ionisation energies in HSE06, one-shot or self-consistent, against 9 from photoemission on oxides and GaN: 7% off on average (our mark is 10%), and 3 are too large in size; the changes between them are 71% off (mark 50%), and 24 of 27 go the right way. This missed our marks.", "A search with twice the effort, from another seed, found a lower form, by over 0.02 J/m², in 3 of 34 films with an ending or moved ions that keep their phase. The largest gain was 0.09 J/m², or 8% of their mean surface energy.", "The records give the forms so found, but a film with no such start may have missed as much.", "With hydrogen on the faces, the levels depend on which of several nearly tied arrangements is lowest. In 33 of our first 94 watered films with several forms, those within 0.1 eV of each other differed by over 0.5 eV in the vacuum's step, and by up to 1.9 eV, or 30% of an ionisation energy.", "In PBEsol, Quantum ESPRESSO's energies for each area differ from VASP's by 1.1% on average, in 82 of our bare films.", "On average over the 11 of our bare Ga2O3 films that had both, one-shot HSE06 differs from self-consistent HSE06 by 0.3% in the energy for each area, +0.09 eV (+1.2%) in the ionisation energy and +0.02 eV (+0.5%) in the gap."], "thickness_at_the_crystal's_density_nm": 1.41, "r²SCAN+rVV10_phase": "Of the 56 bonds that its middle has as cut, it has broken 0, and it has made 0 new. As vectors they lie 0.09 Å from the crystal's. The coordination there is 4.9. So it keeps its phase.", "energies": {"about": "The film's energy over that of its crystal and the gases, for the area of its two faces, so it's their mean. The cell takes up 4 NH3 and gives off 4 H2O, as free molecules at 0 K.", "surface_energy_J_per_m2": {"r²SCAN+rVV10": 1.61, "r²SCAN": 1.422, "PBEsol": 1.159, "LDA": 1.287, "one-shot HSE06": 1.23, "spread_as_percent_of_the_main_value": 28}, "the_compound's_usual_phase": "β (C2/m)", "the_film's_energy_over_that_phase's_crystal_and_the_gases_meV_per_cation": {"r²SCAN+rVV10": 375.5, "r²SCAN": 331.6, "PBEsol": 270.5, "LDA": 300.3, "one-shot HSE06": 286.8}, "coverage": "4.46 × (O replaced by NH) per nm²", "energy_of_the_change_from_the_bare_film_eV": {"for": "each (O replaced by NH)", "r²SCAN+rVV10": 0.446, "r²SCAN": 0.478, "PBEsol": 0.343, "LDA": 0.297, "one-shot HSE06": 0.397, "methods_agree_on_the_sign": "yes"}}, "r²SCAN+rVV10_stress": {"about": "The film's stress beyond its crystal's, as the mean of its two faces. It's positive where a face would shrink, and x is along the cell's first axis.", "surface_stress_N_per_m": {"xx": -3.7, "yy": -3.13, "xy": -0.01}}, "levels_eV": {"the_top's_vacuum_over_the_bottom's": {"r²SCAN+rVV10": 0.01, "r²SCAN": 0.01, "PBEsol": 0.01, "LDA": 0.01}, "about_the_edges": "Against the vacuum beside each face. The film's own edges are its last filled and first empty levels, wherever in the film they lie. The crystal's edges are those of the bulk, placed by the mean potential at the middle layers' cations, so they leave out surface states and confinement.", "the_film's_own_edges": {"r²SCAN+rVV10": {"top": {"ionisation_energy": 6.54, "electron_affinity": 3.69}, "bottom": {"ionisation_energy": 6.53, "electron_affinity": 3.68}, "gap": 2.85}, "one-shot HSE06": {"top": {"ionisation_energy": 7.26, "electron_affinity": 3.38}, "bottom": {"ionisation_energy": 7.25, "electron_affinity": 3.37}, "gap": 3.88}}, "the_crystal's_edges": {"r²SCAN+rVV10": {"top": {"ionisation_energy": 6.99, "electron_affinity": 4.05}, "bottom": {"ionisation_energy": 6.98, "electron_affinity": 4.04}, "gap": 2.94}, "one-shot HSE06": {"top": {"ionisation_energy": 7.83, "electron_affinity": 3.71}, "bottom": {"ionisation_energy": 7.83, "electron_affinity": 3.71}, "gap": 4.12}}, "change_in_the_crystal's_ionisation_energy_from_the_bare_film_as_the_faces'_mean": {"r²SCAN+rVV10": -1.33, "one-shot HSE06": -1.34, "methods_agree_on_the_sign": "yes"}}, "r²SCAN+rVV10_structure": {"about": "Coordinations are Hoppe's effective ones, with their weighted bond lengths. An anion's charge is Bader's, with its hydrogens'. A face's anions are those down to 1.2 Å under its outer layer of cations.", "space_group_within_0.05_A": "P-1", "its_cut_leaves_two_like_faces": true, "the_crystal": {"coordination": 4.9, "bond_A": 1.931, "bader_charge_e": 1.96, "anions": ["8 O on 3 cations at 1.89 Å, -1.30 e", "4 O on 4 cations at 2.01 Å, -1.31 e"]}, "layers_of_cations_from_the_top": {"coordination": [4.6, 4.8, 4.9, 4.9, 4.8, 4.6], "bond_A": [1.927, 1.93, 1.93, 1.93, 1.93, 1.927], "bader_charge_e": [1.86, 1.92, 1.95, 1.95, 1.92, 1.86]}, "each_face's_anions_and_any_foreign_ones_inside": {"top": ["2 NH on 3 cations at 1.93 Å, -1.05 e", "4 O on 3 cations at 1.89 Å, -1.28 e", "2 O on 4 cations at 2.04 Å, -1.31 e"], "bottom": ["2 NH on 3 cations at 1.93 Å, -1.05 e", "4 O on 3 cations at 1.89 Å, -1.28 e", "2 O on 4 cations at 2.04 Å, -1.31 e"]}, "cell_A": [[6.084, 0.0, 0.0], [1.521, 7.371, 0.0], [0.0, 0.0, 28.8]], "fractional_positions": {"H": "0.1131 0.5236 0.7569; 0.2462 0.0129 0.7295; 0.6502 0.3959 0.2704; 0.7834 0.8855 0.2431", "N": "0.1013 0.5846 0.7254; 0.2630 0.9501 0.6979; 0.6334 0.4587 0.3020; 0.7952 0.8243 0.2746", "O": "0.6034 0.5875 0.7239; 0.9294 0.2721 0.6987; 0.4322 0.2736 0.6986; 0.7621 0.9426 0.6939; 0.3588 0.5606 0.6447; 0.8582 0.5588 0.6442; 0.7008 0.1933 0.6260; 0.1997 0.1976 0.6255; 0.0344 0.8640 0.6167; 0.5307 0.8651 0.6163; 0.4768 0.0929 0.5399; 0.9770 0.0923 0.5399; 0.6402 0.4391 0.5390; 0.1406 0.4399 0.5388; 0.8104 0.7583 0.5351; 0.3100 0.7580 0.5346; 0.5875 0.6512 0.4653; 0.0871 0.6508 0.4648; 0.7573 0.9695 0.4612; 0.2577 0.9701 0.4610; 0.9208 0.3169 0.4601; 0.4208 0.3164 0.4600; 0.3661 0.5435 0.3835; 0.8620 0.5447 0.3832; 0.6971 0.2113 0.3744; 0.1959 0.2155 0.3739; 0.0384 0.8499 0.3557; 0.5377 0.8482 0.3552; 0.1342 0.4661 0.3060; 0.4644 0.1351 0.3014; 0.9670 0.1365 0.3013; 0.2930 0.8214 0.2761", "Ga": "0.3249 0.7011 0.7051; 0.8217 0.7031 0.7048; 0.6513 0.3930 0.6745; 0.1501 0.3928 0.6741; 0.9848 0.0552 0.6637; 0.4852 0.0565 0.6634; 0.8126 0.7432 0.5998; 0.3137 0.7406 0.5991; 0.6989 0.2052 0.5624; 0.1984 0.2061 0.5621; 0.8700 0.5217 0.5015; 0.3700 0.5212 0.5012; 0.5279 0.8881 0.4988; 0.0279 0.8877 0.4985; 0.6992 0.2034 0.4378; 0.1988 0.2040 0.4375; 0.5828 0.6683 0.4008; 0.0841 0.6652 0.4001; 0.4111 0.3522 0.3365; 0.9114 0.3535 0.3362; 0.7463 0.0159 0.3259; 0.2451 0.0158 0.3255; 0.0747 0.7057 0.2952; 0.5716 0.7077 0.2947"}}, "run_times": ["a crystal's r²SCAN+rVV10 relaxation in VASP, with steps from PET-MAD (10 atoms): 616 s on 16 vCPUs (AMD EPYC).", "a search of the faces with the learned potential PET-MAD, 5 runs (30 to 64 atoms): 102 to 229 s each on 16 vCPUs (AMD EPYC, Intel Xeon).", "a film's r²SCAN+rVV10 relaxation in VASP, with steps from PET-MAD (30 atoms): 1,160 s on 16 vCPUs (Intel Xeon).", "a film's r²SCAN+rVV10 relaxation in VASP, with steps from PET-MAD, 3 runs (64 atoms): 783 to 1,168 s each on 32 vCPUs (AMD EPYC, Intel Xeon).", "relaxations with the learned potential PET-MAD (64 atoms): 23 s on 8 vCPUs (AMD EPYC).", "a film's single points in VASP, in r²SCAN+rVV10, r²SCAN, PBEsol and the LDA, with Bader's charges by critic2 (64 atoms): 1,447 s on 32 vCPUs (Intel Xeon).", "a film's one-shot HSE06 single point in VASP, after one in r²SCAN+rVV10, 2 runs (30 to 64 atoms): 759 to 1,391 s each on 16 vCPUs (AMD EPYC).", "a crystal's single points in VASP, in r²SCAN+rVV10, r²SCAN, PBEsol and the LDA, with Bader's charges by critic2, 2 runs (10 to 20 atoms): 281 to 570 s each on 16 vCPUs (AMD EPYC, Intel Xeon).", "a crystal's one-shot HSE06 single point in VASP, after one in r²SCAN+rVV10, 3 runs (10 to 20 atoms): 211 to 609 s each on 16 vCPUs (AMD EPYC, Intel Xeon).", "a film's single points in VASP, in r²SCAN+rVV10, r²SCAN, PBEsol and the LDA, with Bader's charges by critic2 (30 atoms): 724 s on 16 vCPUs (AMD EPYC).", "a crystal's single points in VASP, in r²SCAN+rVV10, r²SCAN, PBEsol and the LDA, with Bader's charges by critic2 (10 atoms): 376 s on 8 vCPUs (Intel Xeon).", "a molecule's r²SCAN+rVV10 relaxation in VASP, and its single points in the other functionals, 2 runs (3 to 4 atoms): 344 to 457 s each on 16 vCPUs (AMD EPYC, Intel Xeon)."]}